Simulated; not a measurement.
{"formula": "MnNb2O6", "space_group": "Pbcn", "property": "relaxed structure and ground state", "method": {"name": "r²SCAN+D3", "program": "dft", "in_general": "The crystal is relaxed with density functional theory in a plane-wave PAW code, using r²SCAN+D3, with spin. That is r²SCAN, a meta-GGA functional, with the D3(BJ) correction for dispersion forces. DFT starts from a learned potential's guess (PET-MAD or PET-OMat) where that lies near the starting structure, and from the starting structure too where the guess goes far. A few collinear magnetic orders are tried wherever a moment survives, and the relaxation keeps the starting symmetry unless such an order lowers it. All this is at 0 K, for perfectly ordered crystals, without zero-point energy, spin–orbit coupling or a Hubbard U. D3 adds an attraction between pairs of atoms, whose strength goes by their elements and their numbers of neighbours. It is used with Becke–Johnson damping and without its three-body term. D4 has one, but its pair terms differ too, since they depend on charges and have other fitted numbers. In the binding between layers, chains or molecules, that difference outweighed the triples in about half of 38 crystals that we compared. For some elements the pairs' strength can change abruptly with the number of neighbours, which put steps of up to 75 meV per atom in the energies of their measured crystals as we scaled the cells. Such steps turned up with Cr, Mn, Fe, Co, Ni, Ge, Mo, Tc, Ru, Pd, In, Sn, W, Re, Tl and Pb, though seldom with some of them."}, "notes": ["The dispersion term of r²SCAN+D3 can change abruptly with an atom's number of neighbours. As we scaled measured crystals' cells, this put steps of up to 75 meV per atom in the energies of some with Mn. We didn't check this crystal or its elements' references for such a step. One could make its cell and energy wrong."], "caution": "Some of these results are doubtful; see the notes after them.", "values": {"volume_Å3_per_atom": 11.62, "density_g_per_cm3": 5.35, "formation_energy_eV_per_atom": -2.776, "band_gap_eV": 2.08, "least_direct_gap_eV": 2.09, "magnetic_order": "antiferromagnetic", "net_spin_moment_μB_per_formula_unit": 0.0, "largest_atomic_spin_moment_μB": 4.11}, "structure": {"cell": {"a": 14.38, "b": 5.748, "c": 5.06}, "sites": [["Mn", "4c", 0, 0.1768, 0.25], ["Nb", "8d", 0.1617, 0.3178, 0.7572], ["O", "8d", 0.0812, 0.1158, 0.9077], ["O", "8d", 0.0975, 0.3992, 0.4373], ["O", "8d", 0.2443, 0.3746, 0.0854]], "relaxed_in": "r²SCAN+D3", "starting_structure": "a measured one from the Crystallography Open Database", "before_relaxation": {"space_group": "Pbcn", "cell": {"a": 14.424, "b": 5.761, "c": 5.084}, "sites": [["Mn", "4c", 0, 0.1903, 0.25], ["Nb", "8d", 0.1616, 0.3206, 0.7478], ["O", "8d", 0.0846, 0.1178, 0.9014], ["O", "8d", 0.0973, 0.3976, 0.4363], ["O", "8d", 0.2445, 0.3752, 0.0819]]}}, "measured": ["Measured at an unlisted temperature: a = 14.424 Å, b = 5.761 Å and c = 5.084 Å (Weitzel, Zeitschrift für Kristallographie 144, 238, 1976; COD 8103682). The relaxed volume is 1.0% smaller. In the measured cell, the relaxed fractional coordinates put every atom within 0.08 Å of its measured place."], "notes_on_the_results": {"notes": ["Relaxed MnNb₂O₆: space group Pbcn, 36 atoms in the primitive cell, 11.62 Å³ per atom, 5.35 g/cm³", "Neighbours: Mn has 6 O (4 at 2.12 and 2 at 2.20 Å) [MnO₆ octahedron, angles 80 to 106°]. Nb has 6 O at 1.81 to 2.30 Å [NbO₆ octahedron, uneven bonds, angles 75 to 106°]. O1 has 1 Nb at 1.81 Å and 2 Mn at 2.12 and 2.20 Å. O2 has 2 Nb at 1.92 and 2.08 Å and 1 Mn at 2.12 Å. O3 has 3 Nb (1 at 1.95, 1 at 2.07 and 1 at 2.30 Å). The shortest Mn–Mn distance is 3.25 Å, Nb–Nb 3.28 Å and Mn–Nb 3.50 Å.", "Formation energy: −2.776 eV per atom, from antiferromagnetic δ-Mn (space group Im-3m, not its usual form), bcc Nb (space group Im-3m) and O₂ molecules.", "D3's coefficients for Mn aren't steady in this crystal. As its lengths go from 85% to 102%, their change moves D3's energy by 21 meV per atom, by the program s-dftd3. In our tests of HSE06+D3, crystals in which it moved by over 8 meV per atom typically came out 2% larger in volume than in r²SCAN+rVV10, and others 3% smaller. So this cell and its energy may be false.", "Magnetism: antiferromagnetic, with no net moment. Spins are opposed in all of the Mn–Mn pairs at 3.25 Å and in all at 4.50 Å. The spins form alternating (101) layers, 2.4 Å apart. The moments within atomic spheres, whose radii are about 0.4 of each atom's shortest bond and so grow with it, are Mn ±4.11 μB.", "This is the lowest state found from 11 collinear starts. On the structure relaxed from parallel spins, rougher runs with fewer k-points give the states these energies in meV per Mn, by the share of Mn–Mn pairs that are opposed: half at 3.25 Å, half at 4.50 Å, none at 5.75 Å and half at 7.67 Å, −3.1; half at 3.25 Å, half at 4.50 Å, all at 5.75 Å and half at 7.67 Å, −2.9; this order (all at 3.25 Å, all at 4.50 Å, none at 5.75 Å and none at 7.67 Å), −2.8; all at 3.25 Å, all at 4.50 Å, none at 5.75 Å and half at 7.67 Å, −2.7; parallel, 0. With the full k-points, and relaxed only where that promised a gain, this state lies 2.8 meV per Mn below parallel spins. This order promised next to none, so its structure is the one to which the parallel start relaxed. The order that is lowest in the list has no final run to set against this one, so the pattern of the opposed spins is in doubt. The list leaves out further states, from −2.4 up.", "Band gap (r²SCAN+D3): 2.08 eV, indirect, from the zone-boundary point k = (0.5, 0, 0.5) to a point near k = (0.17, 0, 0). The least direct gap is 2.09 eV, at a point near k = (0, 0, 0.36). Here k is in the reciprocal axes of the conventional cell."], "on_the_method": {"caveats": ["This order promised next to none, so its structure is the one to which the parallel start relaxed. The order that is lowest in the list has no final run to set against this one, so the pattern of the opposed spins is in doubt.", "D3's coefficients for Mn aren't steady in this crystal. As its lengths go from 85% to 102%, their change moves D3's energy by 21 meV per atom, by the program s-dftd3. In our tests of HSE06+D3, crystals in which it moved by over 8 meV per atom typically came out 2% larger in volume than in r²SCAN+rVV10, and others 3% smaller. So this cell and its energy may be false.", "D3's coefficients change steeply with this crystal's size, which may have given it a false cell, energy, modulus or magnetic order."]}}, "run_times": {"this_calculation": ["The learned potential PET-OMat, first guess at the structure, which DFT may not use (36 atoms): 9 s on 4 vCPUs (AMD EPYC).", "r²SCAN+D3 single point, 6 runs (36 atoms, spin-polarised): from 16 s (18 k-points, light settings) to 38 s (24 k-points) on 4 vCPUs, summing to 2.6 min.", "r²SCAN+D3 single point, 11 runs (spin-polarised): from 22 s (36 atoms, 18 k-points, light settings) to 84 s (72 atoms, 12 k-points, light settings) on 16 vCPUs, summing to 7.9 min.", "r²SCAN+D3 relaxation (36 atoms, 24 k-points, spin-polarised, 7 steps): 25 s on 16 vCPUs (Intel Xeon).", "r²SCAN+D3 single point with band energies, 2 runs (36 atoms, 100 k-points, spin-polarised): 43 s (bands at 20 k-points) and 59 s (bands at 48 k-points) on 16 vCPUs (AMD EPYC).", "s-dftd3, D3 dispersion energies at several volumes (36 atoms): 1 s on 4 vCPUs (Intel Xeon).", "Together these used 2.8 vCPU-hours."]}}